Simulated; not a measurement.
{"film": "amorphous InGaZnO₄ (cooled at 3 K/ps)", "defect": "one added H", "method": "Plane-wave PAW DFT in VASP 6.6.1, with the potentials In_d, Ga_d_GW, Zn, O and H, at 450 eV, in a periodic amorphous cell of about 72 metal atoms, made self-consistent at the one k-point (¼, ¼, ¼). Each run begins with a rough one in PBEsol, which in a charged cell gives a BRMIX warning, as it starts from neutral atoms. Every run is a single point at a structure that r²SCAN relaxed in our DFT code, in a cell that a learned potential had quenched. A defect's structure is a minimum from a search about one site. It needn't be the lowest there, nor its charge the stable one. The cell has one defect for about 100 O, and a uniform background cancels any charge. Its O are matched to the perfect film's by the least movement, which also names any vacant site, and a distance from the defect is from the nearest of that site and its H. r²SCAN and LAK are meta-GGAs, and HSE06 is a screened hybrid. A shift is a core electron's binding energy, as XPS sees it, less its element's mean in the perfect cell. An initial-state shift has no hole, and is that of the depth of r²SCAN's 1s level, for the metals too. A shift with the hole comes from the cost in total energy of taking an electron from one atom's O 1s, In 3d, Ga 2p or Zn 2p shell and out of the cell, while the valence electrons relax, without spin, and the atoms and the other core electrons are held. That cost less the 1s level's depth is set against its mean over eight O, or two atoms of that metal, drawn at random from the perfect cell, and the difference is added to the initial-state shift. A defect's cell is aligned with the perfect one on the levels of the half of the atoms that lie furthest from the defect. The atoms described are any hydroxyl's O, the nearest metal to any H on metal and, where electrons are trapped, the nearby metal or pair of metals whose spheres gain most s electrons in r²SCAN. Beside an H, those must also match the metals that hold the electrons in our DFT code. If that leaves no O or no metal, the most changed one is added, which is that within 4 Å whose 1s level the defect moves most, up or down. In, Ga and Zn count as bonded to O within 2.65, 2.35 and 2.5 Å, and to H within 2.45, 2.2 and 2.25, and H to O within 1.3.", "film's_making": "The film is modelled by 8 cubic, periodic and stoichiometric cells of 168 atoms, with no surface and no hydrogen of their own. A learned potential cooled each from a melt, at 3 K/ps from 1,900 to 700 K, at no pressure. r²SCAN relaxed the cells to zero pressure, though a cube keeps a shear stress of about 1 GPa, and aged them: it put a vacancy (neutral, and +2) or a proton at each O, or a hydride beside each metal atom, relaxed, undid that and relaxed again, and kept any form that was over 0.04 eV lower with no O–O or metal–metal bond. A wider search can still find lower ones. A sputtered or ALD film isn't made so, and its structure may differ.", "known_errors": "An initial-state shift can have the wrong sign beside a defect: in our first 450 or so defects, r²SCAN's hole added 0.4 to 1.0 eV at a hydroxyl, and took 0.3 to 1.0 eV from a metal with trapped electrons, 0.2 ± 0.1 from a hydride's metal and 0.1 ± 0.2 from an O beside a vacancy. Beside a charged defect that was alone, with no free carriers, the shifts would be roughly 0.2 eV higher for each positive charge and lower for each negative one, which can be 100% of them, and that isn't added. The few drawn atoms leave the zero of the shifts with a hole unsure by about 0.04 eV, or 8% of a shift of 0.5 eV. In five defects' cells, a cutoff of 600 eV or four k-points moved r²SCAN's shifts by at most 0.01 eV, or 2% of their mean size. Between gases, such shifts were within about 5% of those of PySCF with all electrons, though each metal had only two or three gases. No larger cell was tried, and no second code has repeated a film.", "lab_check": "Against hydroxyls' measured O 1s shifts in eight crystalline hydroxides and oxyhydroxides, r²SCAN's were 14% (0.16 eV) off on average, mostly too small, which passes our bar of 25%. LAK's and HSE06's were 12% off. In amorphous InGaZnO₄, ZnGa₂O₄ and ZnAl₂O₄, seven separations of O 1s from a metal's line, less the same in that metal's own oxide, were 92% (0.23 eV) off in r²SCAN, which misses that bar, though the sources themselves scatter by 0.1 to 0.3 eV. The shifts of metal–metal bonds in GaSe and InSe had the right sign and were 33% too small, but are too few for a test. No shift at a vacancy or a hydride was checked.", "series": "XPS shifts: added H atoms in amorphous InGaZnO₄ (cooled at 3 K/ps)", "cell": {"name": "cell 8, site 166", "atoms_with_no_defect": "In24 Ga24 Zn24 O96", "side_Å": 12.8, "film's_density_g/cm³": 5.88}, "charge": "+1", "hydrogen_is": "a hydroxyl", "atoms_within_4_Å_of_the_defect_or_described_below,_by_their_numbers_in_this_cell,_xyz_in_Å": "H 168: 0.00 0.00 0.00; O 153: 0.37 -0.92 0.03; O 166: -0.44 1.63 -0.22; Ga 34: 1.94 -0.77 1.05; In 12: -2.37 0.88 -0.30; O 127: 1.75 0.80 1.95; O 137: -2.43 -1.27 -0.02; In 6: -0.84 -2.66 0.56; O 146: -1.50 -0.55 -2.60; In 16: 1.05 2.50 -1.55; Zn 50: -0.03 -1.73 -2.68; O 151: 3.09 -1.23 -0.39; O 139: -1.30 0.50 3.09; Ga 27: 0.35 1.18 3.21; O 165: 2.81 2.11 -0.16; Zn 67: 2.73 -0.49 -2.20; Ga 37: 1.96 2.69 1.44; O 98: 1.90 -2.17 2.23; In 8: -1.04 3.37 1.09; O 80: -1.10 -3.13 -1.65; O 113: 2.25 1.28 -2.89; O 157: -2.86 2.28 1.30; O 155: -0.37 2.26 -3.19; O 88: 0.39 2.92 2.60; O 77: 0.92 -3.83 -0.08; O 107: 1.83 -2.15 -2.76; O 130: 0.95 3.86 0.22", "atoms": [{"line": "O 1s of atom 153", "is": "a hydroxyl's O", "neighbours_(and_how_many_O_each_metal_has)": "Ga at 1.88 Å (4 O), In at 2.18 Å (6 O); H at 0.997 Å", "from_the_defect_Å": 1.0, "in_the_perfect_film": "Ga at 1.85 Å (4 O), In at 2.12 Å (6 O), Zn at 2.13 Å (4 O), In at 2.52 Å (6 O)", "moved_from_there_Å": 0.28, "initial-state_shift_in_r²SCAN_eV": 0.58, "of_which_the_change_from_the_perfect_film_eV": 0.68, "shift_with_the_hole_eV": {"r²SCAN": 1.24, "LAK": 1.39, "HSE06": 1.26}}, {"line": "In 3d of atom 16", "is": "the most changed metal within 4 Å", "neighbours": "O at 2.17, 2.17, 2.19, 2.24, 2.28 and 2.31 Å; nearest metal Ga at 3.14 Å", "from_the_defect_Å": 3.12, "in_the_perfect_film": "O at 2.09, 2.18, 2.22, 2.25, 2.25 and 2.29 Å; nearest metal Ga at 3.10 Å", "moved_from_there_Å": 0.17, "initial-state_shift_in_r²SCAN_eV": 0.36, "of_which_the_change_from_the_perfect_film_eV": 0.24, "shift_with_the_hole_eV": {"r²SCAN": 0.27, "LAK": 0.29, "HSE06": 0.27}}], "other_atoms_within_4_Å": {"columns": "the atom (and its neighbours), its distance from the defect in Å, its initial-state shift in r²SCAN, and the change in that from the perfect film, in eV", "rows": ["O 166 (In3) 1.70 -0.28 0.38", "Ga 34 (4 O) 2.34 0.19 0.18", "In 12 (5 O, was 6 O) 2.54 0.29 0.16", "O 127 (Ga3) 2.74 -0.03 0.15", "O 137 (In3Ga) 2.74 0.49 -0.03", "In 6 (6 O) 2.85 0.06 0.00", "O 146 (InGaZn, was In2GaZn) 3.06 -0.12 -0.30", "Zn 50 (4 O) 3.19 0.38 0.02", "O 151 (InGa2Zn) 3.35 0.89 0.12", "O 139 (InGaZn) 3.39 -0.49 0.07", "Ga 27 (4 O) 3.44 -0.31 0.10", "O 165 (InGa2) 3.52 -0.06 0.14", "Zn 67 (4 O) 3.54 0.45 -0.03", "Ga 37 (5 O) 3.63 0.03 0.14", "O 98 (InGaZn2) 3.64 -0.09 0.01", "In 8 (6 O) 3.70 -0.34 0.11", "O 80 (In2GaZn) 3.70 0.17 -0.05", "O 113 (In2Zn2) 3.88 0.41 0.04", "O 157 (In2Zn2) 3.89 -0.03 0.17", "O 155 (InGa2Zn) 3.93 -0.31 0.04", "O 88 (InGa2) 3.93 -0.47 0.11", "O 77 (In3Ga) 3.94 -0.16 0.08", "O 107 (In2Zn2) 3.94 0.34 0.01", "O 130 (In2Ga2) 3.98 0.20 0.44"]}, "initial-state_shifts_in_r²SCAN_of_the_cell's_95_O_other_than_a_hydroxyl's": {"mean_change_from_the_perfect_film_of_the_16_within_4_Å_eV": 0.09, "greatest_eV": {"here": 0.89, "at_the_same_sites_in_the_perfect_film": 0.76}, "number_over_+0.8_eV": {"here": 2, "at_the_same_sites_in_the_perfect_film": 0}}, "rough_addition_to_the_shifts_beside_the_defect_if_it_were_alone,_with_no_background_or_free_carriers,_as_a_point_charge_in_the_film's_calculated_static_permittivity_eV": 0.2, "mean_seconds_for_one_hole_on_16_vCPUs,_with_the_last_two_starting_from_r²SCAN's_orbitals": {"the start in PBEsol": 176, "r²SCAN": 386, "LAK": 446, "HSE06": 2351}, "run_times": ["r²SCAN ground state, with core levels and field gradients, in VASP, 2 runs (168 to 169 atoms): 729 to 799 s each on 16 vCPUs (AMD EPYC).", "single points with a core hole in r²SCAN, then LAK, then HSE06, in VASP, 2 runs (169 atoms): 2,892 to 3,830 s each on 16 vCPUs (AMD EPYC).", "LAK ground state, with core levels and field gradients, in VASP (169 atoms): 1,214 s on 16 vCPUs (AMD EPYC).", "HSE06 ground state, with core levels and field gradients, in VASP (169 atoms): 2,907 s on 16 vCPUs (Intel Xeon)."]}